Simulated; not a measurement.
{"formula": "ScTaAl2", "space_group": "Pmmm", "property": "Bader charges", "method": {"name": "r²SCAN, with Bader's analysis of the density", "program": "our DFT code", "known_error": "In our tests on over 100 crystals, our DFT code's and VASP's mean charges of an element differed by 0.01 e in the median, and by about 0.3 e at most, in perchlorates, where our DFT code's match a calculation with all the electrons."}, "notes": ["A Bader charge is not an oxidation state: in a salt it's usually smaller, and in an alloy it also counts how the atoms share the space.", "Our own script averages the atoms' charges, and gives any maximum of the density on a bond between two like atoms of a non-metal or metalloid to those atoms.", "Electrons between the atoms, as in an electride, count as an atom's unless the density has a maximum there.", "The values leave out spin–orbit coupling.", "The remaining notes are on the crystal's structure and ground state.", "r²SCAN can give a metal moments that are too large, or that the real one lacks, and can choose the wrong order."], "caution": "The crystal's structure or ground state is in some doubt; see the notes after the results.", "structure": {"cell": {"a": 2.917, "b": 4.086, "c": 5.949}, "sites": [["Sc", "1a", 0, 0, 0], ["Ta", "1c", 0, 0, 0.5], ["Al", "2t", 0.5, 0.5, 0.2704]], "relaxed_in": "r²SCAN", "starting_structure": "a calculated one from the Alexandria database"}, "values": {"mean_charges_e": {"Sc": 1.23, "Ta": -0.46, "Al": -0.39}, "mean_basin_volumes_Å3": {"Sc": 12.2, "Ta": 21.8, "Al": 18.4}}, "ground_state": {"method": "r²SCAN", "program": "our DFT code", "energy_above_hull_meV_per_atom": 96, "magnetic_order": "antiferromagnetic", "kind_of_order_is_decided_in_this_method": false}, "notes_on_the_results": {"notes": ["The remaining notes are on the crystal's structure and ground state.", "The magnetic order is undecided, since the lowest states are too close to rank with confidence."]}, "run_times": {"this_property": ["Our DFT code, r²SCAN single point with Bader charges (8 atoms, 1,408 k-points, spin-polarised): 54 s on 16 vCPUs (Intel Xeon)."]}}